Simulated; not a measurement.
{"formula": "Ba2ThMg2Bi4", "space_group": "C2/m", "property": "band gap under pressure", "method": {"name": "r²SCAN+rVV10, from cells of slightly less and more volume with the shape and atoms relaxed, at 0 K", "program": "dft", "known_error": "In our tests of r²SCAN on nine mostly stiff crystals without moments, the gap's dE/d ln V was on average 1.0 eV from the measured one and its dE/dP 7 meV per GPa, though a soft crystal's error per GPa can be many times that."}, "notes": ["The remaining notes are on the crystal's structure and ground state.", "The ground state's two gaps alone don't show whether spin–orbit coupling has inverted the bands.", "Without spin–orbit coupling, the gap in r²SCAN+rVV10 of a compound of Pb, Bi or Po can be far wider than the real one, as it is in PbTe and Bi₂Te₃.", "With spin–orbit coupling a gap in r²SCAN+rVV10 is usually too narrow, unless the bands are inverted, so it needn't be nearer the real one than the gap without."], "caution": "Some of these results are doubtful; see the notes after them.", "values": {"gap_slope_with_pressure_meV_per_GPa": -58.1, "gap_slope_with_log_volume_eV": 2.29, "least_direct_gap_slope_with_log_volume_eV": 2.25, "hydrostatic_bulk_modulus_GPa": 39.4}, "structure": {"cell": {"a": 17.03, "b": 4.68, "c": 8.415, "beta": 109.92}, "sites": [["Ba", "4i", 0.1303, 0, 0.5684], ["Th", "2a", 0, 0, 0], ["Mg", "4i", 0.3225, 0, 0.0098], ["Bi", "4i", 0.2054, 0, 0.2091], ["Bi", "4i", 0.4886, 0, 0.2577]], "relaxed_in": "r²SCAN+rVV10", "starting_structure": "a calculated one from the Alexandria database"}, "ground_state": {"method": "r²SCAN+rVV10", "program": "dft", "energy_above_hull_meV_per_atom": 13, "band_gap_eV": 0.21, "band_gap_with_spin_orbit_eV": 0.05, "magnetic_order": "none"}, "notes_on_the_results": {"notes": ["With 1% less and more volume (steps of 0.01 in ln V), and the shape and atoms relaxed, the pressure changes by +0.40 and −0.38 GPa, which is a bulk modulus of 39.4 GPa. Each 1% of volume changes a by 0.36%, b by 0.28% and c by 0.38%, and the angles too.", "The r²SCAN+rVV10 gap changes by −22 meV when squeezed and by +23 meV when stretched, so dE/d ln V is 2.29 eV and dE/dP is −58.1 meV per GPa.", "The least direct gap changes by −22 meV when squeezed and by +23 meV when stretched, so its dE/d ln V is 2.25 eV and its dE/dP is −57.2 meV per GPa.", "Spin–orbit coupling more than halves the gap in r²SCAN+rVV10, so these values, which leave it out, may be far off."]}, "run_times": {"this_property": ["r²SCAN+rVV10 relaxation in a fixed cell, 7 runs (9 atoms, 135 k-points): from 10 s (1 step) to 29 s (4 steps) on 16 vCPUs (Intel Xeon), summing to 2.3 min.", "r²SCAN+rVV10 single point with band energies, 3 runs (9 atoms, 80 k-points, bands at 144 k-points): 18 to 29 s each on 16 vCPUs (Intel Xeon), summing to 70 s.", "Together these used 55 vCPU-minutes."]}}